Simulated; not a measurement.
{"formula": "K2MoCl6", "space_group": "C2/m", "property": "effective masses", "method": {"name": "r²SCAN+U+rVV10 without spin–orbit coupling or phonons, as the bare bands' conductivity masses, averaged over each edge's carriers at 300 K", "program": "The DFT code and BoltzTraP2 26.3.1"}, "notes": ["A carrier's mass is the harmonic mean over directions.", "The distance to the next band is the least at one k-point, among the states within 0.1 eV of the edge.", "The masses are averaged over magnetic domains.", "The moments are held in their order, which a real crystal may have lost at 300 K. Another order, even of nearly the same energy, can halve or double a heavy mass.", "These masses can depend strongly on the U, and with the same U two codes differed by a quarter in one of our tests. Real carriers in such a crystal may hop as small polarons, which are left out.", "The remaining notes are on the crystal's structure and ground state.", "A real form can lie above another if it is made at high pressure or temperature. DFT can also misrank two forms, as r²SCAN puts rutile above anatase, and hcp Co above bcc.", "r²SCAN+U+rVV10 can choose the wrong magnetic order, or give one to a crystal that really has none.", "With a U, an order of the d orbitals can distort a crystal far more than it really does."], "caution": "Some of these results are doubtful; see the notes after them.", "structure": {"cell": {"a": 11.759, "b": 6.939, "c": 7.168, "beta": 126.97}, "sites": [["K", "4i", 0.2475, 0, 0.7406], ["Mo", "2a", 0, 0, 0], ["Cl", "4i", 0.2496, 0, 0.2985], ["Cl", "8j", 0.0284, 0.2428, 0.7917]], "relaxed_in": "r²SCAN+U+rVV10 (U = 2.7 eV on Mo)", "starting_structure": "a measured one from the Crystallography Open Database"}, "values": {"electron_mass_mₑ": 5.3, "electron_masses_by_direction_mₑ": {"at 16° from a": 3.5, "along b": 6.8, "at 16° from the normal to the ab plane": 7.8}, "electron_density_of_states_mass_mₑ": 4.3, "effective_density_of_conduction_states_at_300_K_per_cm3": 2.2e+20, "distance_to_the_next_conduction_band_of_its_spin_eV": 1.18, "hole_mass_mₑ": 3.9, "hole_masses_by_direction_mₑ": {"at 22° from [101]": 2.4, "along b": 5.3, "at 11° from [10−1]": 5.9}, "hole_density_of_states_mass_mₑ": 3.4, "effective_density_of_valence_states_at_300_K_per_cm3": 1.6e+20, "distance_to_the_next_valence_band_of_its_spin_eV": 0.12}, "ground_state": {"method": "r²SCAN+U+rVV10", "program": "dft", "energy_above_hull_meV_per_atom": 8, "magnetic_order": "antiferromagnetic"}, "notes_on_the_results": {"notes": ["The magnetic cell is twice as large as the crystal's primitive cell. That folds the bands, so the next band can be the same one, brought from another wavevector.", "The remaining notes are on the crystal's structure and ground state.", "The crystal's relaxation began in space group Fm-3m with 9 atoms in the primitive cell, and didn't keep that symmetry.", "The crystal lies 8 meV per atom above another structure of this formula, one from our own calculations in space group I4/m.", "The gap in r²SCAN+U+rVV10 may be too narrow, but a U on Mo or W can also open a gap in a crystal that is really a metal."], "on_the_method": {"known_error": "We have no test on magnets or on bands as narrow as its electrons' and holes', whose masses depend strongly on the functional and the U, and whose real carriers often hop as small polarons."}}, "run_times": {"this_property": ["r²SCAN+U+rVV10 single point with band energies, 5 runs (18 atoms, 96 k-points, spin-polarised): from 20 s (bands at 20 k-points) to 85 s (bands at 320 k-points) on 16 vCPUs (AMD EPYC), summing to 4.3 min.", "BoltzTraP2, band interpolation and Boltzmann transport (18 atoms, 6 bands, 334 irreducible k-points): 4 s on 4 vCPUs (AMD EPYC).", "Together these used 69 vCPU-minutes."]}}